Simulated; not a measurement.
{"subject": "Diffusion of one Rh adatom on Rh(111) with Pb in a quarter of its top layer", "series": ["Rh adatoms on Rh(111), with a solute in a quarter of its top layer, in which the solute changes"], "substrate": "The cell has Pb₄Rh₆₀ and one adatom, in 10.69 × 10.69 Å at 60°, and is 22.1 Å high. It was cut from the fcc crystal (a = 3.780 Å in PBEsol), with close-packed rows along x, and its lowest 32 atoms are held. The added element's arrangement is a chosen model, p(2×2), and wasn't compared with others, such as mixed, clustered or misfitted ones. The clean slab was relaxed in each semilocal method, also from one random shake, which found nothing lower by over 0.02 eV. No other reconstruction was tried, whatever the real face does.", "method": {"PBEsol": "Plane-wave PAW in the DFT code, with a cutoff of 420 eV (the middle of a smooth one), 3 × 3 k-points centred on Γ, Gaussian smearing of 0.15 eV extrapolated to zero, and a dipole correction. Sites and saddles were run without spin, unless a test of each found a lower magnetic state. Each site and saddle is converged to 0.03 eV/Å on DFT's own forces, and each saddle's DFT curvature along its path is negative or nearly zero, unless a doubt says otherwise. Forces had an SCF tolerance of 1e-6 eV an atom, which is looser than the default. Each energy had the default, and the program's search for lower electronic states. In a magnetic slab that search keeps the order of the slab's moments.", "r²SCAN+rVV10": "Converged in the same way at its own lattice constant (+0.2%), with a cutoff of 450 eV. Its points began at PBEsol's, and it had no search of its own for other sites or paths.", "RPBE": "Converged in the same way at its own lattice constant (+1.9%), with a cutoff of 420 eV. Its points began at PBEsol's, and it had no search of its own for other sites or paths.", "search": "The learned potential PET-MAD-S v1.6.0 and then PET-OMAD-S v1.0.0, corrected to this case's 30 PBEsol points, proposed the structures. From 9 unlike places it found 2 sites and traced 1 path between sites, and 5 exchanges with one surface atom, of which DFT followed the lowest if it came within about 0.6 eV of the hops. Every energy here is DFT's, but which sites a saddle joins, and the stability of each point in other directions, rest on that corrected potential.", "left_out": "The energies have no zero-point or thermal part, and no spin–orbit coupling. The cell is neutral, and the surface has no defects but those named."}, "known_errors": ["No measurement on a strained, capped, alloyed or partly covered metal was compared. Against 87 measured barriers on flat faces, mostly of metals, r²SCAN+rVV10's median error is 26% (0.08 eV), more often too high than too low, which misses our mark of 20%. Between cases that share an adatom or a substrate and differ by over 0.1 eV, it has the right order in 169 of 186 pairs, with a mean error of 47% of the mean difference. The measurements have errors too, and those of different laboratories sometimes differ severalfold. On the 67 that all three have, the median errors are 25% in r²SCAN+rVV10, 26% in PBEsol and 19% in RPBE.", "Against 26 measured adsorption energies of metal atoms, nearly all on metals, r²SCAN+rVV10's median error is 26% (0.53 eV; always guessing the measured median gives 15%), and it binds too strongly in 21. That misses our mark of 10%.", "A harder search from other starts, begun on another potential, was made for 24 random cases of this sort. It changed none of 31 barriers by over 0.03 eV, and 2 more had a value in only one of the searches. Rearranged structures are only met by chance, and it met one over 0.1 eV below the usual search's lowest in 1 of those cases. In one its lowest site was 1.6 eV (20%) higher.", "In 15 random cases on flat metals, two more layers with a finer k-mesh and more vacuum changed barriers by a mean of 0.01 eV (2% of their mean size) and at most 0.03 eV, and adsorption energies by a mean of 0.04 eV (1% or less of their mean size) and at most 0.14 eV. In 1 case the larger cell gave no barrier. In one more the two cells' lowest sites were unlike structures, 2.8 eV apart.", "In 11 random cases on flat metals, a wider cell changed barriers by a mean of 0.01 eV (3% of their mean size) and at most 0.07 eV, and adsorption energies by a mean of 0.04 eV (1% of their mean size) and at most 0.11 eV. In one more the two cells' lowest sites were unlike structures, 1.1 eV apart."], "meanings": "An adsorption energy is from the clean slab and the free atom, and is negative where the atom binds. A barrier for hopping is the highest saddle on the lowest route that was found from the adatom's lowest site to a copy of it, less that site's energy. A structure counts as rearranged, and not as a site, if an atom of the slab has left its place, or if the adatom lies over 2 Å below where it would touch the slab from above (by covalent radii). In an exchange the adatom takes a surface atom's place, and that atom becomes the adatom. Its barrier also counts from the lowest site.", "doubts": ["Some of these results are doubtful; see the notes after them."], "energies_eV": {"barrier for hopping, in the easiest direction": {"PBEsol": 0.605, "r²SCAN+rVV10": 0.578, "RPBE": 0.551}, "barrier for exchange with a surface atom": {"PBEsol": 1.118, "r²SCAN+rVV10": 1.006, "RPBE": 0.936}, "adsorption energy": {"PBEsol": -4.804, "r²SCAN+rVV10": -4.007, "RPBE": -3.547}, "energy after an exchange, from the adatom's lowest site": {"PBEsol": -1.757}}, "agreement_between_methods": ["The barrier for hopping spans 0.054 eV among these 3 methods, or 9% of their mean size.", "The adsorption energy spans 1.257 eV among these 3 methods, or 31% of their mean size.", "Of the easiest hop and exchange, the easiest hop is lower in PBEsol, r²SCAN+rVV10 and RPBE.", "They agree on the sign of each energy that more than one of them gives."], "rates_per_second": {"about": "At 25, 100, 250 and 400 °C, for crossing one copy of that saddle from the site that its barrier counts from, by transition-state theory with no tunnelling or recrossing. Every method takes PBEsol's prefactors, which treat the adatom alone, on a held slab, as a quantum harmonic oscillator. The prefactors haven't been checked against measurements, and an error of 0.1 eV in a barrier changes a rate 49-fold at 25 °C and 5.6-fold at 400 °C.", "hopping, in the easiest direction": {"prefactor": "8.7e11, 8.7e11, 8.7e11, 8.7e11 (from vibrations of 1.7, 1.7 and 5.6 THz at the site, and 3.1 and 5.9 THz across the saddle)", "PBEsol": "5.2e1, 5.9e3, 1.3e6, 2.6e7", "r²SCAN+rVV10": "1.5e2, 1.4e4, 2.4e6, 4.1e7", "RPBE": "4.2e2, 3.1e4, 4.3e6, 6.5e7", "fastest_over_slowest": "8.2, 5.4, 3.3, 2.5"}, "exchange with a surface atom": {"prefactor": "8.7e11, 8.7e11, 8.7e11, 8.7e11 (assumed to be that for hopping in the easiest direction, so these rates may be tenfold off or more)", "PBEsol": "1.1e-7, 6.9e-4, 1.5e1, 3.7e3", "r²SCAN+rVV10": "8.6e-6, 2.3e-2, 1.8e2, 2.6e4", "RPBE": "1.3e-4, 2.0e-1, 8.4e2, 8.6e4", "fastest_over_slowest": "1.2e3, 2.9e2, 57, 23"}}, "routes_in_PBEsol": {"barrier for hopping, in the easiest direction": "Routes of this height span the whole plane. On the corrected potential one of them has 2 moves, of 3.1 and 3.1 Å, and advances by (2.7, 4.6) Å.", "barrier for exchange with a surface atom": "On the corrected potential the Pb atom that is pushed out ends 4.0 Å from where the adatom was."}, "sites_and_saddles_in_PBEsol": {"lowest site": {"place": "an fcc hollow (above no atom of the second layer)", "nearest_neighbours_A": "2 Rh at 2.51, 1 Rh at 2.52", "height_over_the_clean_slab's_outermost_atom_A": 1.23, "most_displaced_atom_of_the_slab": "Pb, by 0.14 Å", "adatom's_Bader_charge_e": -0.14, "adatom's_Hirshfeld_moment_muB": 0.0, "change_in_the_work_function_eV": -0.23, "atoms_around_the_adatom_A": "Rh 0.00 0.00 0.00; Rh -1.35 -0.77 -1.98; Rh 1.35 -0.77 -1.97; Rh 0.00 1.57 -1.97; Pb 0.00 -3.08 -1.09; Pb -2.67 1.56 -1.10; Pb 2.68 1.56 -1.10"}, "saddle of the hop": {"energy_over_the_lowest_site_eV": 0.605, "place": "0.5 Å from the site atop an atom", "nearest_neighbours_A": "1 Rh at 2.31, 1 Pb at 2.61", "height_over_the_clean_slab's_outermost_atom_A": 1.33, "most_displaced_atom_of_the_slab": "Pb, by 0.33 Å", "adatom's_Bader_charge_e": -0.13, "adatom's_Hirshfeld_moment_muB": 0.0, "change_in_the_work_function_eV": -0.18, "adatom's_rough_share_of_the_motion_along_the_path": 0.95, "atoms_around_the_adatom_A": "Rh 0.00 0.00 0.00; Rh 0.29 -0.46 -2.25; Pb -1.17 2.07 -1.08; Rh -2.31 -0.38 -2.03; Rh 1.51 1.87 -2.03; Pb 1.61 -2.74 -1.16; Rh -1.04 -2.73 -2.07; Rh 2.94 -0.46 -2.07"}, "saddle of the exchange": {"energy_over_the_lowest_site_eV": 1.118, "nearest_neighbours_A": "2 Rh at 2.41, 1 Pb at 2.55", "height_over_the_clean_slab's_outermost_atom_A": 0.81, "most_displaced_atom_of_the_slab": "Pb, by 1.75 Å, with its neighbours 1 Rh at 2.55, 2 Rh at 2.65 Å", "adatom's_Bader_charge_e": -0.16, "adatom's_Hirshfeld_moment_muB": 0.0, "change_in_the_work_function_eV": -0.09, "adatom's_rough_share_of_the_motion_along_the_path": 0.53, "atoms_around_the_adatom_A": "Rh 0.00 0.00 0.00; Rh -0.30 -1.75 -1.62; Rh -1.67 0.66 -1.62; Pb 2.17 1.28 0.39; Rh 2.27 -1.47 -1.51; Rh -0.16 2.76 -1.52; Rh -0.25 -0.12 -3.72; Rh -2.97 -1.69 -1.58; Rh 3.80 0.67 -1.61"}, "end of the exchange": {"energy_over_the_lowest_site_eV": -1.757, "nearest_neighbours_A": "2 Rh at 2.59, 2 Rh at 2.63, 2 Rh at 2.67, 1 Pb at 2.68, 1 Rh at 2.69, 2 Rh at 2.70", "height_over_the_clean_slab's_outermost_atom_A": -0.74, "most_displaced_atom_of_the_slab": "Pb, by 2.07 Å, with its neighbours 1 Rh at 2.68, 2 Rh at 2.75 Å", "place": "in the place of the atom that it pushed out", "adatom's_Bader_charge_e": -0.14, "adatom's_Hirshfeld_moment_muB": 0.0, "change_in_the_work_function_eV": -0.15, "atoms_around_the_adatom_A": "Rh 0.00 0.00 0.00; Rh -1.28 2.25 -0.01; Rh -2.59 -0.02 -0.01; Rh 1.35 2.26 -0.01; Rh -1.28 -2.29 -0.01; Rh 0.04 1.54 -2.18; Rh -1.31 -0.80 -2.18; Pb 1.27 -0.73 2.25; Rh 1.39 -0.80 -2.16; Rh 1.35 -2.33 0.01; Rh 2.70 0.00 0.01; Rh -2.64 1.53 -2.16; Rh 2.71 1.52 -2.15; Rh 0.03 -3.11 -2.15"}, "other site 1": {"energy_over_the_lowest_site_eV": 0.11, "place": "an hcp hollow (above an atom of the second layer)", "nearest_neighbours_A": "1 Rh at 2.50, 1 Rh at 2.51, 1 Rh at 2.52", "height_over_the_clean_slab's_outermost_atom_A": 1.22, "most_displaced_atom_of_the_slab": "Pb, by 0.14 Å", "adatom's_Bader_charge_e": -0.14, "adatom's_Hirshfeld_moment_muB": 0.0, "change_in_the_work_function_eV": -0.23, "atoms_around_the_adatom_A": "Rh 0.00 0.00 0.00; Rh 1.32 0.77 -1.98; Rh -0.03 -1.56 -1.97; Rh -1.37 0.77 -1.97; Pb 2.65 -1.55 -1.08; Pb -0.03 3.09 -1.08; Pb -2.71 -1.55 -1.10; Rh -0.03 -0.01 -4.14"}}, "clean_surface": {"work_function_eV": {"PBEsol": 4.43, "r²SCAN+rVV10": 4.44, "RPBE": 4.12}, "largest_Hirshfeld_moment_of_an_atom_muB": {"PBEsol": 0.0, "r²SCAN+rVV10": 0.43, "RPBE": 0.0}}, "free_atom": {"moment_muB": {"PBEsol": 3.0, "r²SCAN+rVV10": 3.0, "RPBE": 3.0}}, "notes_on_the_results": {"doubts": ["The clean slab is magnetic in r²SCAN+rVV10 (up to 0.43 μB on an atom), but not in PBEsol and RPBE. That magnetism may be an error of the functional, which its values then carry."]}, "run_times": ["r²SCAN+rVV10 relaxation of a bulk metal in the DFT code (1 atoms): 9 s on 8 vCPUs (AMD EPYC).", "r²SCAN+rVV10 relaxation of a clean slab (64 atoms): 1,239 s on 16 vCPUs (AMD EPYC).", "PBEsol relaxation of a bulk metal in the DFT code (1 atoms): 8 s on 8 vCPUs (AMD EPYC).", "PBEsol relaxation of a clean slab, 2 runs (64 atoms): 36 to 373 s each on 16 vCPUs (AMD EPYC).", "search for sites and paths on the learned potential PET-MAD-S v1.6.0 (65 atoms): 422 s on 8 vCPUs (AMD EPYC).", "PBEsol single points that steer the search in the DFT code, 8 runs (65 atoms): 23 to 172 s each on 16 vCPUs (AMD EPYC, Intel Xeon).", "search for sites and paths on the learned potential PET-OMAD-S v1.0.0, corrected to the DFT points so far, 4 runs (65 atoms): 250 to 351 s each on 8 vCPUs (AMD EPYC).", "PBEsol points that settle a minimum, and its search for lower states, in the DFT code, 3 runs (65 atoms): 284 to 585 s each on 16 vCPUs (Intel Xeon).", "PBEsol points that settle a saddle, and its search for lower states, in the DFT code, 2 runs (65 atoms): 225 to 406 s each on 16 vCPUs (AMD EPYC).", "PBEsol single point of a clean slab, with the search for lower states, in the DFT code (64 atoms): 229 s on 16 vCPUs (AMD EPYC).", "PBEsol states of a free atom in the DFT code (1 atoms): 15 s on 8 vCPUs (AMD EPYC).", "PBEsol single points for the adatom's vibrations in the DFT code, 2 runs (65 atoms): 116 to 140 s each on 16 vCPUs (AMD EPYC).", "r²SCAN+rVV10 single point of a clean slab, with the search for lower states, in the DFT code (64 atoms): 844 s on 16 vCPUs (AMD EPYC).", "r²SCAN+rVV10 states of a free atom in the DFT code (1 atoms): 35 s on 8 vCPUs (AMD EPYC).", "r²SCAN+rVV10 points that settle a minimum, and its search for lower states, in the DFT code, 2 runs (65 atoms): 718 to 889 s each on 16 vCPUs (AMD EPYC, Intel Xeon).", "r²SCAN+rVV10 points that settle a saddle, and its search for lower states, in the DFT code, 2 runs (65 atoms): 552 to 950 s each on 16 vCPUs (AMD EPYC).", "RPBE relaxation of a bulk metal in the DFT code (1 atoms): 8 s on 8 vCPUs (AMD EPYC).", "RPBE relaxation of a clean slab, 2 runs (64 atoms): 96 to 256 s each on 16 vCPUs (AMD EPYC, Intel Xeon).", "RPBE single point of a clean slab, with the search for lower states, in the DFT code (64 atoms): 254 s on 16 vCPUs (Intel Xeon).", "RPBE states of a free atom in the DFT code (1 atoms): 13 s on 8 vCPUs (AMD EPYC).", "RPBE points that settle a minimum, and its search for lower states, in the DFT code, 2 runs (65 atoms): 362 to 608 s each on 16 vCPUs (Intel Xeon).", "RPBE points that settle a saddle, and its search for lower states, in the DFT code, 2 runs (65 atoms): 337 to 446 s each on 16 vCPUs (AMD EPYC, Intel Xeon)."]}